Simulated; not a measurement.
{"material": "amorphous SiO₂/largely crystalline HfO₂ with an oxide layer of 75% Nb and 25% Ba", "family": "dipole layers between amorphous silica and largely crystalline hafnia", "design": {"dopant": "Nb", "codopant": "Ba", "share": 25}, "added_cations_1e14_per_cm2": {"Ba": 1.81, "Nb": 5.44}, "method": "Learned potentials made this structure. NEP89 quenched the two films, and PET-MAD relaxed them, and then, with every mass set to 25 u, melted the middle of the stack at 5000 K, held it at 3200 K for 4.5 ps, cooled it to 1400 K in 9 ps and then to 100 K, and relaxed it. r²SCAN at 500 eV (PAW, Γ point, dipole correction) then relaxed it for up to 12 steps, towards 0.12 eV/Å. Atoms tagged 0 stayed where the potentials put them, and those tagged 2 moved as one body. The undoped stacks' and crystalline oxides' values were calculated beforehand in the DFT code, with the same PAW files. A threshold shift is the vacuum step of a blank, which is the same stack with a layer of HfO₂, less this stack's.", "check_against_measurements": "This method missed its check: for six elements, differences between mean shifts were 0.32 V off, where 0.25 was allowed and predicting no change gives 0.44. That supports a large change's direction, and not its size. The other quantities are unchecked. No measured shift was compared for Ba. No measured shift was compared for Nb.", "limits": "There is no silicon channel, gate metal or fixed charge, and the layer was put at the interface by hand. The potentials have no explicit long-range electrostatics. PET-MAD's energies favour large dipoles more than r²SCAN's do, so it probably exaggerates differences between layers. The slab's free faces can set its gap. The melt's height is fixed by an assumed volume for each oxide, which the added thickness mostly repeats.", "note": "This is one small glass. Its step scatters from glass to glass by 0.6 to 1.2 V, depending on the layer, so only the mean of many is a prediction. A state's shares are as the DFT code divides it among the atoms, and another division would give other shares.", "zero_of_the_shifts": "The blank only adds HfO₂ to HfO₂, which should shift nothing, yet its vacuum step lies 0.26 ± 0.05 V from that of the stack with no layer, for an unknown cause. So the zero of these shifts is unsure by about that much, and those from the blank were mostly more negative than the measured ones.", "threshold_shift_of_all_cells_V": {"mean": -0.672, "standard_error": 0.066, "cells": 127, "mean_from_the_stack_with_no_layer": -0.406}, "r2SCAN": {"vacuum_step_hafnia_less_silica_eV": -1.198, "slab_gap_eV": 2.824, "highest_filled_state_shares": {"O": 0.94, "Si": 0.04, "Hf": 0.01, "Ba": 0.01, "Nb": 0.01}, "lowest_empty_state_shares": {"O": 0.33, "Si": 0.0, "Hf": 0.04, "Ba": 0.0, "Nb": 0.62}, "threshold_shift_V": -0.656, "largest_force_left_eV_per_angstrom": 0.044, "dopants": {"Ba": {"effective_coordination_number": 5.17, "oxygen_bond_angstrom": 2.69, "share_of_its_oxygens_on_Si": 0.18, "share_of_its_oxygens_on_Hf": 0.45}, "Nb": {"effective_coordination_number": 4.82, "oxygen_bond_angstrom": 1.941, "share_of_its_oxygens_on_Si": 0.07, "share_of_its_oxygens_on_Hf": 0.7}}, "Si_O_Si_bridges": 45, "oxygens_on_one_Si": 6, "O_O_bonds": 0}, "structure_from_the_learned_potentials": {"cell_angstrom": [10.5, 10.5, 30.0], "elements": "O O O O O O O O O O Si O O Si O Si O Si Si Si O O Si O Si Si O O O O O O O O O Si Si Si Si O O O O Si Si Si Si O O O O O O Si O Si Si Si O Si Si O O O Si O O O O O O O Hf O O Hf O O O Hf Hf O Hf O Hf Hf Hf Hf O Hf O O Hf O O O Hf Hf Hf O O O O O O O O O O O O Hf Hf O Hf Hf O O O Hf O O Hf O O O O O Hf O O O O O O Hf O O Hf O O O O Hf O O O O Ba Nb O Ba O Nb Nb O O O O O O O O Nb O Nb O Nb O", "tags": "0000001010011001100101110011100000010111111100110101001010111010101111111112112222111122112121221122222111122212112212111111212121221221221122221111111111111111111111111", "positions_angstrom": [[5.554, 1.892, 6.39], [6.562, 4.452, 5.882], [10.26, 9.547, 7.828], [0.335, 1.472, 8.946], [4.855, 10.169, 7.755], [3.696, 0.195, 5.414], [9.461, 5.077, 11.953], [0.95, 10.071, 5.501], [2.972, 1.774, 9.749], [6.982, 8.707, 7.856], [5.445, 3.518, 6.684], [0.158, 7.895, 14.972], [4.66, 1.24, 11.522], [2.313, 3.588, 6.318], [0.058, 5.784, 8.093], [3.454, 7.239, 9.832], [1.889, 5.603, 12.971], [0.138, 5.9, 6.479], [1.889, 1.726, 8.55], [3.395, 8.957, 12.512], [4.656, 7.613, 8.66], [1.96, 7.213, 9.151], [9.664, 6.728, 11.869], [8.111, 3.884, 9.833], [2.177, 0.62, 5.874], [10.296, 10.442, 9.156], [5.078, 5.527, 12.821], [3.449, 8.366, 10.99], [9.02, 2.314, 11.722], [8.821, 9.131, 5.797], [3.919, 3.954, 6.227], [5.776, 3.847, 8.274], [0.394, 7.495, 6.129], [2.238, 0.575, 7.483], [6.264, 9.827, 5.614], [5.652, 10.458, 11.496], [7.304, 8.705, 6.242], [3.816, 2.492, 10.939], [0.63, 6.295, 9.484], [8.576, 7.284, 12.968], [8.865, 0.225, 9.925], [6.303, 5.637, 10.304], [0.41, 7.833, 12.242], [2.339, 4.996, 11.543], [7.601, 5.665, 6.324], [6.919, 4.729, 9.078], [8.707, 0.722, 11.477], [4.899, 9.601, 12.668], [7.612, 5.646, 7.947], [3.523, 5.827, 10.678], [9.173, 5.46, 5.878], [9.831, 10.363, 12.342], [2.057, 3.175, 7.866], [10.387, 9.056, 6.285], [0.715, 9.658, 10.244], [5.102, 0.3, 6.27], [5.787, 4.743, 11.59], [5.566, 8.991, 8.62], [1.129, 5.082, 10.444], [0.612, 9.429, 11.853], [8.497, 3.845, 11.432], [7.103, 7.134, 5.788], [3.146, 7.999, 13.761], [1.957, 2.213, 5.452], [5.064, 5.032, 14.401], [1.336, 4.87, 5.968], [5.798, 9.636, 10.105], [7.11, 4.036, 12.252], [2.028, 9.911, 12.507], [9.812, 6.948, 10.242], [2.729, 3.415, 11.745], [7.166, 0.403, 11.98], [3.33, 5.743, 17.229], [1.37, 5.194, 16.283], [3.535, 9.366, 18.764], [1.387, 7.186, 23.054], [10.041, 9.462, 18.526], [4.641, 10.113, 15.954], [8.387, 5.82, 24.529], [10.137, 4.521, 24.158], [4.889, 1.937, 23.056], [4.889, 5.818, 24.526], [3.017, 5.561, 20.535], [4.856, 6.79, 20.921], [3.32, 0.194, 20.522], [1.951, 6.758, 14.654], [6.635, 9.77, 24.156], [6.64, 4.524, 24.156], [4.028, 2.143, 16.89], [6.53, 0.259, 20.296], [6.636, 8.297, 22.764], [10.047, 2.992, 15.923], [1.386, 1.935, 23.058], [8.286, 9.336, 15.122], [1.386, 8.626, 24.579], [8.385, 0.568, 24.533], [8.513, 8.133, 19.11], [10.166, 0.209, 20.351], [10.135, 9.772, 24.156], [3.138, 3.047, 22.772], [10.137, 3.047, 22.77], [8.384, 8.627, 24.576], [4.89, 3.377, 24.583], [5.06, 7.075, 17.358], [1.313, 4.276, 20.783], [8.092, 4.567, 17.547], [4.873, 1.623, 20.955], [4.884, 0.568, 24.528], [10.137, 8.297, 22.766], [3.137, 8.298, 22.766], [1.382, 6.818, 21.002], [8.386, 7.185, 23.051], [6.546, 5.091, 20.574], [10.378, 1.718, 18.924], [4.886, 7.186, 23.052], [3.138, 4.521, 24.158], [5.137, 4.585, 17.571], [1.388, 5.816, 24.527], [6.675, 9.113, 18.924], [10.184, 5.734, 20.399], [5.179, 3.473, 14.473], [3.057, 6.863, 18.996], [1.529, 8.529, 18.355], [6.624, 3.301, 19.41], [8.388, 3.378, 24.583], [8.651, 7.071, 20.864], [10.134, 5.768, 22.571], [2.876, 1.693, 19.117], [8.387, 1.935, 23.058], [1.286, 1.689, 20.989], [1.386, 3.375, 24.586], [3.129, 0.519, 22.572], [8.438, 9.686, 20.529], [3.137, 5.77, 22.572], [10.133, 0.519, 22.573], [5.042, 7.973, 19.265], [4.886, 8.626, 24.58], [6.634, 0.52, 22.572], [4.684, 2.918, 18.792], [8.508, 4.478, 20.512], [1.384, 0.567, 24.53], [6.639, 5.77, 22.569], [6.64, 3.048, 22.769], [3.135, 9.773, 24.157], [6.765, 6.474, 19.141], [7.989, 7.368, 16.956], [1.472, 9.688, 20.242], [10.353, 4.135, 18.67], [10.067, 0.435, 16.238], [10.059, 4.627, 16.585], [2.742, 4.219, 18.675], [6.219, 1.447, 15.093], [5.01, 3.562, 10.79], [1.349, 2.907, 19.466], [3.735, 0.336, 17.267], [1.856, 10.226, 17.147], [9.225, 5.663, 15.307], [6.324, 5.785, 15.22], [4.64, 4.293, 20.458], [8.017, 1.761, 17.7], [8.364, 1.692, 20.634], [5.327, 0.881, 18.644], [3.725, 5.664, 15.171], [6.685, 5.946, 17.072], [2.27, 7.494, 16.68], [8.496, 2.93, 18.97], [4.97, 9.518, 20.811], [8.846, 7.643, 14.88], [10.34, 6.971, 18.775]]}, "structure_after_r2SCAN": {"cell_angstrom": [10.5, 10.5, 30.0], "elements": "O O O O O O O O O O Si O O Si O Si O Si Si Si O O Si O Si Si O O O O O O O O O Si Si Si Si O O O O Si Si Si Si O O O O O O Si O Si Si Si O Si Si O O O Si O O O O O O O Hf O O Hf O O O Hf Hf O Hf O Hf Hf Hf Hf O Hf O O Hf O O O Hf Hf Hf O O O O O O O O O O O O Hf Hf O Hf Hf O O O Hf O O Hf O O O O O Hf O O O O O O Hf O O Hf O O O O Hf O O O O Ba Nb O Ba O Nb Nb O O O O O O O O Nb O Nb O Nb O", "tags": "0000001010011001100101110011100000010111111100110101001010111010101111111112112222111122112121221122222111122212112212111111212121221221221122221111111111111111111111111", "positions_angstrom": [[5.554, 1.892, 6.39], [6.562, 4.452, 5.882], [10.26, 9.547, 7.828], [0.335, 1.472, 8.946], [4.855, 10.169, 7.755], [3.696, 0.195, 5.414], [9.571, 4.948, 11.872], [0.95, 10.071, 5.501], [3.012, 1.696, 9.704], [6.982, 8.707, 7.856], [5.445, 3.518, 6.684], [0.239, 7.572, 14.981], [4.644, 1.102, 11.513], [2.313, 3.588, 6.318], [0.058, 5.784, 8.093], [3.477, 7.178, 9.8], [1.884, 5.474, 12.805], [0.138, 5.9, 6.479], [1.889, 1.726, 8.55], [3.421, 8.824, 12.516], [4.656, 7.613, 8.66], [1.97, 7.196, 9.156], [9.717, 6.608, 11.839], [8.12, 3.848, 9.788], [2.177, 0.62, 5.874], [10.296, 10.442, 9.156], [5.038, 5.283, 12.716], [3.485, 8.258, 10.997], [9.055, 2.226, 11.669], [8.821, 9.131, 5.797], [3.919, 3.954, 6.227], [5.776, 3.847, 8.274], [0.394, 7.495, 6.129], [2.238, 0.575, 7.483], [6.264, 9.827, 5.614], [5.665, 10.359, 11.509], [7.304, 8.705, 6.242], [3.874, 2.377, 10.896], [0.665, 6.249, 9.467], [8.601, 7.062, 12.93], [8.86, 0.162, 9.92], [6.301, 5.593, 10.307], [0.416, 7.767, 12.214], [2.388, 4.88, 11.4], [7.601, 5.665, 6.324], [6.919, 4.729, 9.078], [8.724, 0.641, 11.473], [4.928, 9.481, 12.679], [7.612, 5.646, 7.947], [3.563, 5.722, 10.556], [9.173, 5.46, 5.878], [9.85, 10.283, 12.342], [2.057, 3.175, 7.866], [10.387, 9.056, 6.285], [0.732, 9.653, 10.234], [5.102, 0.3, 6.27], [5.84, 4.587, 11.517], [5.566, 8.991, 8.62], [1.176, 4.967, 10.313], [0.636, 9.352, 11.828], [8.561, 3.764, 11.372], [7.103, 7.134, 5.788], [3.158, 7.813, 13.717], [1.957, 2.213, 5.452], [5.082, 4.552, 14.185], [1.336, 4.87, 5.968], [5.835, 9.578, 10.11], [7.185, 3.97, 12.2], [2.061, 9.792, 12.507], [9.847, 6.877, 10.229], [2.8, 3.325, 11.665], [7.185, 0.317, 11.998], [3.446, 5.108, 16.979], [1.523, 4.662, 16.12], [3.697, 8.709, 18.479], [1.554, 6.446, 22.747], [10.176, 8.828, 18.25], [4.811, 9.472, 15.67], [8.554, 5.08, 24.223], [10.304, 3.781, 23.852], [5.057, 1.197, 22.75], [5.057, 5.078, 24.219], [3.192, 4.849, 20.242], [5.027, 6.063, 20.632], [3.476, -0.499, 20.222], [2.035, 6.467, 14.546], [6.802, 9.03, 23.849], [6.807, 3.784, 23.85], [4.223, 1.484, 16.607], [6.684, -0.455, 20.012], [6.803, 7.557, 22.457], [10.206, 2.514, 15.537], [1.554, 1.195, 22.751], [8.342, 8.961, 15.082], [1.553, 7.886, 24.272], [8.552, -0.172, 24.226], [8.658, 7.47, 18.83], [10.304, -0.464, 20.04], [10.302, 9.032, 23.85], [3.305, 2.307, 22.465], [10.305, 2.307, 22.464], [8.551, 7.887, 24.269], [5.058, 2.637, 24.276], [5.205, 6.445, 17.085], [1.474, 3.564, 20.499], [8.269, 3.981, 17.259], [5.043, 0.912, 20.651], [5.051, -0.172, 24.222], [10.304, 7.557, 22.46], [3.304, 7.558, 22.46], [1.54, 6.099, 20.688], [8.554, 6.445, 22.744], [6.712, 4.391, 20.27], [10.545, 1.049, 18.6], [5.053, 6.446, 22.745], [3.306, 3.781, 23.852], [5.299, 3.94, 17.277], [1.555, 5.076, 24.22], [6.823, 8.441, 18.646], [10.339, 5.048, 20.082], [5.141, 2.991, 14.118], [3.243, 6.187, 18.75], [1.642, 7.928, 18.106], [6.802, 2.621, 19.092], [8.555, 2.638, 24.276], [8.8, 6.352, 20.56], [10.302, 5.028, 22.264], [3.048, 1.018, 18.834], [8.554, 1.195, 22.751], [1.438, 0.983, 20.673], [1.554, 2.635, 24.279], [3.297, -0.221, 22.265], [8.594, 8.981, 20.268], [3.304, 5.03, 22.265], [10.3, -0.221, 22.266], [5.189, 7.288, 18.991], [5.054, 7.886, 24.273], [6.802, -0.22, 22.265], [4.864, 2.222, 18.507], [8.674, 3.774, 20.196], [1.551, -0.173, 24.224], [6.806, 5.03, 22.262], [6.807, 2.308, 22.462], [3.303, 9.033, 23.85], [6.906, 5.805, 18.862], [8.09, 6.782, 16.717], [1.624, 9.001, 19.963], [10.518, 3.469, 18.37], [10.302, -0.039, 15.91], [10.195, 4.11, 16.282], [2.906, 3.53, 18.386], [6.331, 1.0, 14.928], [5.112, 3.39, 10.706], [1.515, 2.233, 19.171], [3.899, -0.337, 16.984], [2.009, 9.605, 16.89], [9.426, 5.235, 15.05], [6.434, 5.142, 14.983], [4.81, 3.579, 20.161], [8.2, 1.22, 17.284], [8.535, 0.982, 20.275], [5.516, 0.21, 18.345], [3.788, 5.221, 14.953], [6.795, 5.274, 16.816], [2.458, 6.938, 16.51], [8.683, 2.268, 18.65], [5.12, 8.813, 20.525], [8.916, 7.277, 14.853], [10.473, 6.304, 18.466]]}, "run_times": ["melt and quench of 2 cells with the learned potential PET-MAD, 64 runs (169 atoms): 2,236 to 5,344 s each on 4 vCPUs (AMD EPYC, Intel Xeon).", "r²SCAN relaxation, 127 runs (169 atoms): 127 to 1,087 s each on 16 vCPUs (AMD EPYC, Intel Xeon).", "HSE06 single point, 4 runs (169 atoms): 777 to 958 s each on 16 vCPUs (Intel Xeon)."]}